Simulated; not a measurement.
{"formula": "C12H12Br2CdN4O6", "space_group": "Fdd2", "property": "electric field gradients and quadrupole couplings", "method": {"name": "r²SCAN+rVV10", "program": "dft", "known_error": "In our tests on 74 crystals, 83 quadrupole couplings of various elements lay typically 10% from the measured ones, and within 25% four times in five, though small ones can be far off."}, "notes": ["The gradients are for atoms at rest. Vzz is the tensor's principal value of largest size. A coupling is the size of eQVzz/h, for the isotope's tabulated quadrupole moment Q (Stone, IAEA, INDC(NDS)-0833, 2021). A site's number counts its element's sites in the structure's order.", "Our tests had no ²H, and no ¹⁴N in a molecule. Where water or a CH₃, NH₃ or NH₄ group turns, a measured coupling is an average, and can be far smaller.", "The remaining notes are on the crystal's structure and ground state.", "The gap in r²SCAN+rVV10 is typically 20 to 30% too narrow, by our tests."], "values": {"sites": {"Cd": {"Vzz_1e21_V_per_m2": 1.37, "asymmetry": 0.46}, "C1": {"Vzz_1e21_V_per_m2": -3.13, "asymmetry": 0.14}, "C2": {"Vzz_1e21_V_per_m2": -2.67, "asymmetry": 0.74}, "C3": {"Vzz_1e21_V_per_m2": 3.45, "asymmetry": 0.31}, "C4": {"Vzz_1e21_V_per_m2": 1.6, "asymmetry": 0.22}, "C5": {"Vzz_1e21_V_per_m2": 3.34, "asymmetry": 0.2}, "C6": {"Vzz_1e21_V_per_m2": -2.72, "asymmetry": 0.05}, "O1": {"Vzz_1e21_V_per_m2": -22.9, "asymmetry": 0.61, "isotope": "17O", "quadrupole_coupling_size_MHz": 14.2, "highest_NQR_line_MHz": 4.0}, "O2": {"Vzz_1e21_V_per_m2": -22.3, "asymmetry": 0.66, "isotope": "17O", "quadrupole_coupling_size_MHz": 13.8, "highest_NQR_line_MHz": 3.86}, "O3": {"Vzz_1e21_V_per_m2": 25.1, "asymmetry": 0.48, "isotope": "17O", "quadrupole_coupling_size_MHz": 15.5, "highest_NQR_line_MHz": 4.47}, "N1": {"Vzz_1e21_V_per_m2": -1.93, "asymmetry": 0.13, "isotope": "14N", "quadrupole_coupling_size_MHz": 0.952, "highest_NQR_line_MHz": 0.745}, "N2": {"Vzz_1e21_V_per_m2": 3.75, "asymmetry": 0.13, "isotope": "14N", "quadrupole_coupling_size_MHz": 1.86, "highest_NQR_line_MHz": 1.45}, "H1": {"Vzz_1e21_V_per_m2": 2.66, "asymmetry": 0.09, "isotope": "2H", "quadrupole_coupling_size_MHz": 0.184, "highest_NQR_line_MHz": 0.142}, "H2": {"Vzz_1e21_V_per_m2": 2.79, "asymmetry": 0.05, "isotope": "2H", "quadrupole_coupling_size_MHz": 0.193, "highest_NQR_line_MHz": 0.147}, "H3": {"Vzz_1e21_V_per_m2": 2.78, "asymmetry": 0.04, "isotope": "2H", "quadrupole_coupling_size_MHz": 0.192, "highest_NQR_line_MHz": 0.146}, "H4": {"Vzz_1e21_V_per_m2": 2.72, "asymmetry": 0.11, "isotope": "2H", "quadrupole_coupling_size_MHz": 0.188, "highest_NQR_line_MHz": 0.146}, "H5": {"Vzz_1e21_V_per_m2": 2.79, "asymmetry": 0.04, "isotope": "2H", "quadrupole_coupling_size_MHz": 0.193, "highest_NQR_line_MHz": 0.147}, "H6": {"Vzz_1e21_V_per_m2": 2.75, "asymmetry": 0.05, "isotope": "2H", "quadrupole_coupling_size_MHz": 0.19, "highest_NQR_line_MHz": 0.145}, "Br": {"Vzz_1e21_V_per_m2": -15.6, "asymmetry": 0.18, "Vzz_axis": "at 37° to the line to its nearest atom, an H", "isotope": "79Br", "quadrupole_coupling_size_MHz": 117, "highest_NQR_line_MHz": 58.6}}}, "structure": {"cell": {"a": 15.563, "b": 56.585, "c": 3.888}, "sites": [["Cd", "8a", 0, 0, 0.0011], ["C", "16b", 0.0083, 0.2164, 0.577], ["C", "16b", 0.0215, 0.1745, 0.6287], ["C", "16b", 0.0224, 0.3047, 0.198], ["C", "16b", 0.0961, 0.4039, 0.6043], ["C", "16b", 0.0985, 0.1746, 0.4406], ["C", "16b", 0.1246, 0.4465, 0.574], ["O", "16b", 0.0138, 0.1338, 0.6609], ["O", "16b", 0.0767, 0.3456, 0.4615], ["O", "16b", 0.1074, 0.2366, 0.2548], ["N", "16b", 0.0165, 0.3473, 0.2595], ["N", "16b", 0.0813, 0.2167, 0.386], ["H", "16b", 0.0225, 0.2666, 0.1172], ["H", "16b", 0.0385, 0.4098, 0.4702], ["H", "16b", 0.0813, 0.305, 0.3453], ["H", "16b", 0.0678, 0.4488, 0.4176], ["H", "16b", 0.1297, 0.3909, 0.4463], ["H", "16b", 0.0767, 0.3942, 0.8347], ["Br", "16b", 0.0475, 0.0315, 0.4992]], "relaxed_in": "r²SCAN+rVV10", "starting_structure": "a measured one from the Crystallography Open Database"}, "ground_state": {"method": "r²SCAN+rVV10", "program": "dft", "energy_above_hull_meV_per_atom": 473, "magnetic_order": "none"}, "notes_on_the_results": {"notes": ["By Löwdin's projections, Br's p orbital along the axis of Vzz holds 1.95 electrons, and the two across it 1.85 each on average. These counts move charge from anions to cations, so they compare only between sites with like neighbours, and to about 0.03 electron. In our tests an imbalance of under 0.2 electron followed the gradient poorly."]}, "run_times": {"this_property": ["r²SCAN+rVV10 single point with electric field gradients (74 atoms, 45 k-points): 64 s on 16 vCPUs (AMD EPYC).", "r²SCAN+rVV10 single point (74 atoms, 45 k-points): 82 s on 16 vCPUs (AMD EPYC).", "Together these used 39 vCPU-minutes."]}}